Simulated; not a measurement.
{"series": "On surfaces of HfO₂ that end in a halide, a metal atom takes 4 HCOO in exchange for the surface's halide", "what_changes": "the face or the site", "about": "These values are gathered from the members' own records, and the series may have further members that aren't given here. A pair of members is compared in the methods that have both. The methods disagree on it if two put it in opposite orders, each by more than any stated margin, and it's otherwise too close to tell if one is within that margin. Signs are counted likewise. A percentage is null where the mean size is within the margin. Agreement between methods doesn't show that they're right.", "quantities": [{"quantity": "the energy to take up the last ligand from its acid, in eV", "methods_and_checks": ["A model of a step in thermal atomic layer etching. Materials and reagents are varied systematically, so this pair needn't be a known or workable etch. Each value is the energy of its equation's right side less the left, so a large positive one is a very unfavourable step. What isn't in square brackets is a gas. Each gas is the one written molecule, though some would condense or form dimers, as those of Al and Ga do strongly. Plane-wave PAW DFT, with no zero-point terms. Learned potentials proposed the structures, r²SCAN+rVV10 converged them, and any other method is a single point on those. RPBE has no dispersion term, so can put a state that dispersion binds, as it does a large adsorbed molecule, far too high. This sort missed our check against the temperatures at which chlorosilanes and TiCl₄ begin to etch fluoride powders, which tests only an order. Over 17 cases, the energy of an atom's whole removal from one flat face in r²SCAN+rVV10 put 28 of 38 like pairs (74%) in the measured order, where the mark was 75% and chance gives 50%. Those cases rest on seven slabs, and no other ligand or sort of surface was tested. With two or more ligands on the atom, one search alone can miss a far lower form. "], "members": [{"member": "amorphous HfO₂ with 6.7 F per nm²", "note": "[Hf with 3 HCOO] + HCOOH → [Hf with 4 HCOO] + HF. It starts from a rebuilt surface, 0.21 eV below the prepared one in r²SCAN+rVV10, in which the Hf atom has 5 F and 1 O as neighbours. An O and an F beside that atom have traded sites. With 3 HCOO, 1 of the surface's own O has changed site. That state's energy includes this, on which the methods can differ much. With 4 HCOO, 1 of the surface's own O has changed site. That state's energy includes this, on which the methods can differ much. By a learned potential, the surface with 4 HCOO on its Hf atom and 4 F fewer is metastable by about 0.3 eV. The whole face can rebuild to a lower form. Its own record lists a doubt.", "r²SCAN+rVV10": 0.12, "HSE06-D3(BJ)": 0.1, "rev-vdW-DF2": 0.16, "RPBE": 0.76, "ωB97M-V": 0.09}, {"member": "chlorinated monoclinic HfO₂(-111), with 9.2 Cl per nm²", "note": "[Hf with 3 HCOO] + HCOOH → [Hf with 4 HCOO] + HCl. It starts from a rebuilt surface, 0.76 eV below the prepared one in r²SCAN+rVV10, in which the Hf atom has already come out onto the surface, 3.2 Å from its site, and has 5 Cl and 1 O as neighbours. Some O and Cl have also changed sites. With 3 HCOO, 1 of the surface's own O has changed site. That state's energy includes this, on which the methods can differ much. With 3 HCOO, the Hf atom has moved 4.0 Å from its place in the rebuilt surface. With 4 HCOO, 1 of the surface's own O has changed site. That state's energy includes this, on which the methods can differ much. With 4 HCOO, the Hf atom has moved 4.1 Å from its place in the rebuilt surface. Its own record lists a doubt.", "r²SCAN+rVV10": -0.2, "HSE06-D3(BJ)": -0.06, "rev-vdW-DF2": -0.12, "RPBE": 0.2, "ωB97M-V": -0.27}, {"member": "fluorinated monoclinic HfO₂(-111), with 18.3 F per nm²", "note": "[Hf with 3 HCOO] + HCOOH → [Hf with 4 HCOO] + HF. It starts from a rebuilt surface, 1.19 eV below the prepared one in r²SCAN+rVV10, in which the Hf atom has already come out onto the surface, 6.3 Å from its site, and has 6 F as neighbours. An O and an F have also traded sites 8 Å from that atom, which gives 0.2 eV of that gain. With 3 HCOO, 1 of the surface's own O has changed site. That state's energy includes this, on which the methods can differ much. With 3 HCOO, the Hf atom has moved 5.7 Å from its place in the rebuilt surface. With 4 HCOO, 1 of the surface's own O has changed site. That state's energy includes this, on which the methods can differ much. With 4 HCOO, the Hf atom has moved 5.6 Å from its place in the rebuilt surface. The whole face can rebuild to a lower form. Its own record lists a doubt.", "r²SCAN+rVV10": -0.32, "HSE06-D3(BJ)": -0.34, "rev-vdW-DF2": -0.21, "RPBE": 0.38, "ωB97M-V": -0.4}], "agreement": {"margin": 0.03, "all methods but RPBE": {"on_each_member's_sign": {"agree": 3, "disagree": 0}, "on_each_pair's_order": {"agree": 3, "disagree": 0}}, "all methods": {"on_each_member's_sign": {"agree": 1, "disagree": 2}, "on_each_pair's_order": {"agree": 2, "disagree": 1}}, "HSE06-D3(BJ) against r²SCAN+rVV10": {"on_each_member's_sign": {"agree": 3, "disagree": 0}, "on_each_pair's_order": {"agree": 3, "disagree": 0}, "mean_difference": 0.0333, "mean_absolute_difference_as_percent_of_the_mean_size": 28.1, "mean_absolute_difference_in_changes_between_members_as_percent_of_their_mean_size": 36.4}, "rev-vdW-DF2 against r²SCAN+rVV10": {"on_each_member's_sign": {"agree": 3, "disagree": 0}, "on_each_pair's_order": {"agree": 3, "disagree": 0}, "mean_difference": 0.0767, "mean_absolute_difference_as_percent_of_the_mean_size": 35.9, "mean_absolute_difference_in_changes_between_members_as_percent_of_their_mean_size": 15.9}, "ωB97M-V against r²SCAN+rVV10": {"on_each_member's_sign": {"agree": 3, "disagree": 0}, "on_each_pair's_order": {"agree": 3, "disagree": 0}, "mean_difference": -0.06, "mean_absolute_difference_as_percent_of_the_mean_size": 28.1, "mean_absolute_difference_in_changes_between_members_as_percent_of_their_mean_size": 11.4}, "RPBE against r²SCAN+rVV10": {"on_each_member's_sign": {"agree": 1, "disagree": 2}, "on_each_pair's_order": {"agree": 2, "disagree": 1}, "mean_difference": 0.58, "mean_absolute_difference_as_percent_of_the_mean_size": 271.9, "mean_absolute_difference_in_changes_between_members_as_percent_of_their_mean_size": 68.2}}}, {"quantity": "the energy for the atom to leave with its ligands, in eV", "methods_and_checks": ["A model of a step in thermal atomic layer etching. Materials and reagents are varied systematically, so this pair needn't be a known or workable etch. Each value is the energy of its equation's right side less the left, so a large positive one is a very unfavourable step. What isn't in square brackets is a gas. Each gas is the one written molecule, though some would condense or form dimers, as those of Al and Ga do strongly. Plane-wave PAW DFT, with no zero-point terms. Learned potentials proposed the structures, r²SCAN+rVV10 converged them, and any other method is a single point on those. RPBE has no dispersion term, so can put a state that dispersion binds, as it does a large adsorbed molecule, far too high. This sort missed our check against the temperatures at which chlorosilanes and TiCl₄ begin to etch fluoride powders, which tests only an order. Over 17 cases, the energy of an atom's whole removal from one flat face in r²SCAN+rVV10 put 28 of 38 like pairs (74%) in the measured order, where the mark was 75% and chance gives 50%. Those cases rest on seven slabs, and no other ligand or sort of surface was tested. With two or more ligands on the atom, one search alone can miss a far lower form. "], "members": [{"member": "amorphous HfO₂ with 6.7 F per nm²", "note": "[Hf with 4 HCOO] → [vacancy] + Hf(HCOO)₄. It starts from a rebuilt surface, 0.21 eV below the prepared one in r²SCAN+rVV10, in which the Hf atom has 5 F and 1 O as neighbours. An O and an F beside that atom have traded sites. With 4 HCOO, 1 of the surface's own O has changed site. That state's energy includes this, on which the methods can differ much. Around the vacancy, 1 of the surface's own O has changed site. That state's energy includes this, on which the methods can differ much. By a learned potential, the surface with 4 HCOO on its Hf atom and 4 F fewer is metastable by about 0.3 eV. The whole face can rebuild to a lower form. Its own record lists a doubt.", "r²SCAN+rVV10": 5.54, "HSE06-D3(BJ)": 5.38, "rev-vdW-DF2": 4.6, "RPBE": 1.69, "ωB97M-V": 5.74}, {"member": "chlorinated monoclinic HfO₂(-111), with 9.2 Cl per nm²", "note": "[Hf with 4 HCOO] → [vacancy] + Hf(HCOO)₄. It starts from a rebuilt surface, 0.76 eV below the prepared one in r²SCAN+rVV10, in which the Hf atom has already come out onto the surface, 3.2 Å from its site, and has 5 Cl and 1 O as neighbours. Some O and Cl have also changed sites. With 4 HCOO, 1 of the surface's own O has changed site. That state's energy includes this, on which the methods can differ much. With 4 HCOO, the Hf atom has moved 4.1 Å from its place in the rebuilt surface. Around the vacancy, 1 of the surface's own O has changed site. That state's energy includes this, on which the methods can differ much. Its own record lists a doubt.", "r²SCAN+rVV10": 4.19, "HSE06-D3(BJ)": 4.19, "rev-vdW-DF2": 3.53, "ωB97M-V": 4.46}, {"member": "fluorinated monoclinic HfO₂(-111), with 18.3 F per nm²", "note": "[Hf with 4 HCOO] → [vacancy] + Hf(HCOO)₄. It starts from a rebuilt surface, 1.19 eV below the prepared one in r²SCAN+rVV10, in which the Hf atom has already come out onto the surface, 6.3 Å from its site, and has 6 F as neighbours. An O and an F have also traded sites 8 Å from that atom, which gives 0.2 eV of that gain. With 4 HCOO, 1 of the surface's own O has changed site. That state's energy includes this, on which the methods can differ much. With 4 HCOO, the Hf atom has moved 5.6 Å from its place in the rebuilt surface. The whole face can rebuild to a lower form. Its own record lists a doubt.", "r²SCAN+rVV10": 4.69, "HSE06-D3(BJ)": 4.54, "rev-vdW-DF2": 3.74, "RPBE": 0.56, "ωB97M-V": 4.96}]}, {"quantity": "the energy of the whole removal from this site, in eV", "methods_and_checks": ["A model of a step in thermal atomic layer etching. Materials and reagents are varied systematically, so this pair needn't be a known or workable etch. Each value is the energy of its equation's right side less the left, so a large positive one is a very unfavourable step. What isn't in square brackets is a gas. Each gas is the one written molecule, though some would condense or form dimers, as those of Al and Ga do strongly. Plane-wave PAW DFT, with no zero-point terms. Learned potentials proposed the structures, r²SCAN+rVV10 converged them, and any other method is a single point on those. RPBE has no dispersion term, so can put a state that dispersion binds, as it does a large adsorbed molecule, far too high. This sort missed our check against the temperatures at which chlorosilanes and TiCl₄ begin to etch fluoride powders, which tests only an order. Over 17 cases, the energy of an atom's whole removal from one flat face in r²SCAN+rVV10 put 28 of 38 like pairs (74%) in the measured order, where the mark was 75% and chance gives 50%. Those cases rest on seven slabs, and no other ligand or sort of surface was tested. With two or more ligands on the atom, one search alone can miss a far lower form. "], "members": [{"member": "amorphous HfO₂ with 6.7 F per nm²", "note": "[surface] + 4 HCOOH → [vacancy] + Hf(HCOO)₄ + 4 HF. It starts from a rebuilt surface, 0.21 eV below the prepared one in r²SCAN+rVV10, in which the Hf atom has 5 F and 1 O as neighbours. An O and an F beside that atom have traded sites. Around the vacancy, 1 of the surface's own O has changed site. That state's energy includes this, on which the methods can differ much. The whole face can rebuild to a lower form. Its own record lists a doubt.", "r²SCAN+rVV10": 5.12, "HSE06-D3(BJ)": 5.0, "rev-vdW-DF2": 4.55, "RPBE": 3.68, "ωB97M-V": 5.14}, {"member": "chlorinated monoclinic HfO₂(-111), with 9.2 Cl per nm²", "note": "[surface] + 4 HCOOH → [vacancy] + Hf(HCOO)₄ + 4 HCl. It starts from a rebuilt surface, 0.76 eV below the prepared one in r²SCAN+rVV10, in which the Hf atom has already come out onto the surface, 3.2 Å from its site, and has 5 Cl and 1 O as neighbours. Some O and Cl have also changed sites. Around the vacancy, 1 of the surface's own O has changed site. That state's energy includes this, on which the methods can differ much. Its own record lists a doubt.", "r²SCAN+rVV10": 2.1, "HSE06-D3(BJ)": 2.77, "rev-vdW-DF2": 1.93, "ωB97M-V": 2.24}, {"member": "fluorinated monoclinic HfO₂(-111), with 18.3 F per nm²", "note": "[surface] + 4 HCOOH → [vacancy] + Hf(HCOO)₄ + 4 HF. It starts from a rebuilt surface, 1.19 eV below the prepared one in r²SCAN+rVV10, in which the Hf atom has already come out onto the surface, 6.3 Å from its site, and has 6 F as neighbours. An O and an F have also traded sites 8 Å from that atom, which gives 0.2 eV of that gain. The whole face can rebuild to a lower form. Its own record lists a doubt.", "r²SCAN+rVV10": 3.37, "HSE06-D3(BJ)": 3.32, "rev-vdW-DF2": 3.11, "RPBE": 2.74, "ωB97M-V": 3.35}]}]}